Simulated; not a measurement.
{"material": "amorphous Si₀.₆Y₀.₄O₁.₅₄N₀.₁₇ on 4H-SiC", "family": "amorphous insulators on GaN and silicon carbide", "design": {"channel": "4H-SiC", "host": "Si", "guest": "Y", "share": 0.4, "nitrogen": 0.1}, "what": "one cell of amorphous Si₀.₆Y₀.₄O₁.₅₄N₀.₁₇", "formula": "Y16N6O63Si24", "method": "Quenched from the melt with the learned potential PET-MAD, which also gave the vibrations, and relaxed with its cell in r²SCAN (our DFT code). The gap with vibrations is from one snapshot, so its difference from the gap at rest is noisy. A gap is at Γ. It passes over one filled level for every 20 anions, and up to as many empty ones that are spread over fewer than ten atoms. The optical permittivity is from r²SCAN in VASP.", "check_against_measurements": {"summary": "Barriers for holes were compared with 18 photoemission values from three groups, mostly of simple oxides on GaN. A change of insulator within one group's values was 0.63 eV off, against 1.03 eV for predicting no change, but among the metal oxides alone it was hardly better than predicting no change. Barriers for electrons failed the same check (1.6 eV off, no better than no change), and oxynitrides, the interface's own dipole and the other properties are unchecked.", "properties": {"barrier for holes": {"bar": "missed, with an error in a change of 0.63 eV, where 0.5 was allowed and predicting no change gives 1.03", "least_change_taken_as_resolved": "0.65 eV"}}, "failed": {"barrier for electrons": "an error in a change of 1.63 eV, against a bar of 0.50 and 1.60 for predicting no change"}}, "known_limit": "Against 12 measured cases on GaN and SiC, ten of this method's conduction edges were within about 0.8 eV, as often high as low. MgO's was about 3 eV too low, and that of an oxide of Al and Ti 1.5 eV too high. So a change in the barrier for electrons between insulators was no better than predicting none.", "caveats": ["By our own rule, a cell is partly crystallised if its cations' strongest Bragg peak is over half a perfect crystal's. Glassy ones have 0.15 to 0.4 of it, and some lie between.", "The hybrid's gaps of these glasses can miss those of real films by about 2 eV either way. Silica's is 9.9 eV against a measured 8.9 (Afanas'ev and Stesmans, 2000), and MgO's barriers on GaN are 2.3 eV for holes and 0.1 for electrons, against a measured 1.2 and 2.8 (Supardan and colleagues, 2019)."], "quench_ps": 13.8, "partly_crystallised": false, "density_g_cm3": 3.571, "optical_permittivity_zz": 2.998, "gap_ev": {"r2scan": 4.363, "hse06": 5.353, "dielectric_dependent_pbe0": 6.863, "dielectric_dependent_pbe0_with_vibrations": 6.725}, "cations": {"Si": {"anions_around": 4.0, "median_bond_angstrom": 1.641}, "Y": {"anions_around": 6.312, "median_bond_angstrom": 2.302}}, "largest_force_left_ev_angstrom": 0.034, "structure_from_learned_potential": {"lattice_angstrom": [[11.44, 0.0, 0.0], [0.0, 11.44, 0.0], [0.0, 0.0, 11.44]], "sites_fractional": [["Si", 0.6419, 0.0246, 0.5901], ["O", 0.6472, 0.4408, 0.0874], ["O", 0.6295, 0.7381, 0.5208], ["Y", 0.174, 0.5342, 0.0746], ["Y", 0.0812, 0.3146, 0.9391], ["O", 0.9941, 0.2363, 0.3258], ["N", 0.3564, 0.0136, 0.2013], ["Y", 0.615, 0.2817, 0.1886], ["Y", 0.2169, 0.8751, 0.1989], ["O", 0.8547, 0.1784, 0.6806], ["O", 0.9275, 0.9727, 0.7708], ["O", 0.9885, 0.5695, 0.6799], ["N", 0.5912, 0.9352, 0.2883], ["Y", 0.6376, 0.6687, 0.7006], ["O", 0.5671, 0.1022, 0.1139], ["Si", 0.1847, 0.6746, 0.3463], ["O", 0.6288, 0.1672, 0.5777], ["Y", 0.8903, 0.377, 0.6788], ["O", 0.4726, 0.1328, 0.7346], ["O", 0.866, 0.6297, 0.254], ["O", 0.3271, 0.8205, 0.6323], ["O", 0.4189, 0.4012, 0.3788], ["O", 0.5701, 0.4999, 0.8685], ["Y", 0.1126, 0.3726, 0.3877], ["Si", 0.3456, 0.3548, 0.2701], ["O", 0.4521, 0.6341, 0.6704], ["Si", 0.3401, 0.8593, 0.9259], ["O", 0.2644, 0.79, 0.3699], ["O", 0.224, 0.4221, 0.2327], ["O", 0.9292, 0.4902, 0.4094], ["N", 0.2306, 0.5962, 0.6857], ["Y", 0.3607, 0.5079, 0.5287], ["Si", 0.727, 0.9848, 0.3431], ["Si", 0.1171, 0.544, 0.7557], ["Y", 0.0768, 0.9799, 0.9268], ["Si", 0.7913, 0.2494, 0.9296], ["Si", 0.6779, 0.8182, 0.2242], ["O", 0.8246, 0.72, 0.7353], ["O", 0.1864, 0.6759, 0.2015], ["O", 0.5271, 0.3542, 0.6847], ["O", 0.7915, 0.1021, 0.2977], ["Si", 0.5726, 0.7752, 0.9972], ["O", 0.2244, 0.8704, 0.0058], ["O", 0.6871, 0.5276, 0.4378], ["Y", 0.4311, 0.8324, 0.4704], ["Si", 0.9244, 0.6945, 0.6388], ["O", 0.6366, 0.6971, 0.2851], ["O", 0.0173, 0.4224, 0.0873], ["O", 0.4271, 0.2322, 0.9399], ["Si", 0.822, 0.0694, 0.7603], ["Si", 0.3301, 0.7001, 0.7112], ["O", 0.6687, 0.2919, 0.8624], ["Si", 0.5002, 0.04, 0.2243], ["O", 0.048, 0.706, 0.3763], ["N", 0.4286, 0.3331, 0.1514], ["Si", 0.027, 0.9386, 0.6626], ["O", 0.2108, 0.558, 0.4171], ["O", 0.0175, 0.799, 0.6409], ["O", 0.0297, 0.2866, 0.5628], ["O", 0.4661, 0.636, 0.4206], ["Y", 0.8215, 0.7741, 0.9341], ["Si", 0.7899, 0.4313, 0.4093], ["O", 0.0965, 0.559, 0.8938], ["O", 0.8926, 0.3282, 0.8706], ["O", 0.143, 0.9568, 0.7404], ["O", 0.1264, 0.0479, 0.2047], ["O", 0.5332, 0.6425, 0.0329], ["Si", 0.6256, 0.542, 0.9948], ["Si", 0.2511, 0.1225, 0.2036], ["N", 0.6846, 0.8212, 0.0791], ["O", 0.738, 0.9979, 0.4859], ["O", 0.7213, 0.4733, 0.7106], ["O", 0.9625, 0.8649, 0.0029], ["O", 0.0174, 0.1473, 0.9948], ["Si", 0.5102, 0.2213, 0.6341], ["O", 0.7926, 0.2558, 0.0709], ["Si", 0.3478, 0.2942, 0.0357], ["Si", 0.9257, 0.6369, 0.3804], ["O", 0.4102, 0.2196, 0.5346], ["Si", 0.6074, 0.6455, 0.4151], ["N", 0.2804, 0.2173, 0.3217], ["Si", 0.151, 0.2974, 0.6405], ["O", 0.3364, 0.0221, 0.4624], ["O", 0.3372, 0.7412, 0.8496], ["O", 0.3606, 0.9783, 0.8539], ["O", 0.8707, 0.6797, 0.5071], ["Y", 0.8995, 0.1587, 0.4788], ["O", 0.2437, 0.1984, 0.0809], ["O", 0.5042, 0.1425, 0.3327], ["Y", 0.8413, 0.4833, 0.1324], ["O", 0.2006, 0.1871, 0.7067], ["O", 0.7854, 0.1093, 0.8932], ["O", 0.7645, 0.3781, 0.2819], ["O", 0.7614, 0.5915, 0.9811], ["Y", 0.9429, 0.1463, 0.1738], ["O", 0.8012, 0.3344, 0.509], ["O", 0.4576, 0.8593, 0.0102], ["Si", 0.3802, 0.1476, 0.414], ["O", 0.5242, 0.9547, 0.5836], ["O", 0.261, 0.3922, 0.978], ["Si", 0.6226, 0.4011, 0.7813], ["O", 0.6232, 0.7771, 0.8632], ["O", 0.0033, 0.016, 0.5509], ["O", 0.7075, 0.9981, 0.7146], ["Y", 0.3138, 0.0262, 0.6676], ["O", 0.1016, 0.3924, 0.7441], ["O", 0.2301, 0.3651, 0.5475], ["Y", 0.516, 0.0807, 0.9152], ["O", 0.7957, 0.8697, 0.293]]}, "structure_after_r2scan": {"lattice_angstrom": [[11.437, 0.06, -0.054], [0.06, 11.501, 0.125], [-0.054, 0.125, 11.274]], "sites_fractional": [["Si", 0.6399, 0.0211, 0.5933], ["O", 0.6459, 0.4395, 0.0816], ["O", 0.6282, 0.7367, 0.5145], ["Y", 0.1695, 0.5384, 0.0711], ["Y", 0.0872, 0.3064, 0.9416], ["O", 0.9944, 0.2384, 0.3282], ["N", 0.3598, 0.0161, 0.1965], ["Y", 0.6141, 0.2843, 0.1897], ["Y", 0.221, 0.8764, 0.2074], ["O", 0.8532, 0.1781, 0.6826], ["O", 0.9242, 0.9688, 0.7716], ["O", 0.9888, 0.5721, 0.6718], ["N", 0.5967, 0.9345, 0.2852], ["Y", 0.6381, 0.6679, 0.6983], ["O", 0.5693, 0.1072, 0.1156], ["Si", 0.1872, 0.6702, 0.3466], ["O", 0.6246, 0.1634, 0.5749], ["Y", 0.8903, 0.3797, 0.68], ["O", 0.4739, 0.1298, 0.739], ["O", 0.8692, 0.6252, 0.2423], ["O", 0.3138, 0.8293, 0.64], ["O", 0.4164, 0.397, 0.3841], ["O", 0.5659, 0.5017, 0.8611], ["Y", 0.1145, 0.3701, 0.3911], ["Si", 0.3446, 0.3546, 0.2718], ["O", 0.4485, 0.6534, 0.6588], ["Si", 0.3401, 0.8585, 0.93], ["O", 0.2646, 0.7839, 0.3782], ["O", 0.2223, 0.422, 0.2333], ["O", 0.9286, 0.4904, 0.4094], ["N", 0.2331, 0.5965, 0.6891], ["Y", 0.362, 0.5059, 0.5329], ["Si", 0.7306, 0.9795, 0.3461], ["Si", 0.1143, 0.5499, 0.7554], ["Y", 0.0782, 0.9776, 0.9302], ["Si", 0.7937, 0.2487, 0.9304], ["Si", 0.6822, 0.819, 0.2208], ["O", 0.8229, 0.7199, 0.727], ["O", 0.1968, 0.6756, 0.201], ["O", 0.5248, 0.352, 0.6804], ["O", 0.7959, 0.097, 0.3017], ["Si", 0.5778, 0.7769, 0.9928], ["O", 0.2269, 0.8651, 0.0132], ["O", 0.6885, 0.5284, 0.4349], ["Y", 0.4295, 0.8214, 0.4865], ["Si", 0.9231, 0.6969, 0.6304], ["O", 0.6372, 0.6972, 0.2779], ["O", 0.02, 0.4186, 0.0835], ["O", 0.4291, 0.2402, 0.9376], ["Si", 0.8208, 0.0691, 0.7642], ["Si", 0.3248, 0.7052, 0.7141], ["O", 0.6715, 0.2941, 0.861], ["Si", 0.5032, 0.0405, 0.2257], ["O", 0.0491, 0.7019, 0.3679], ["N", 0.428, 0.3361, 0.1526], ["Si", 0.0236, 0.9382, 0.6624], ["O", 0.21, 0.5531, 0.4206], ["O", 0.016, 0.8002, 0.6376], ["O", 0.0308, 0.2875, 0.5701], ["O", 0.4663, 0.6307, 0.4159], ["Y", 0.8267, 0.7737, 0.9281], ["Si", 0.7905, 0.4325, 0.4076], ["O", 0.0888, 0.5765, 0.8917], ["O", 0.8958, 0.3266, 0.8718], ["O", 0.1389, 0.9587, 0.7414], ["O", 0.1306, 0.0493, 0.204], ["O", 0.5361, 0.6452, 0.0289], ["Si", 0.6248, 0.5431, 0.9884], ["Si", 0.2537, 0.1241, 0.2001], ["N", 0.6908, 0.8229, 0.0736], ["O", 0.7373, 0.9926, 0.4907], ["O", 0.7181, 0.4737, 0.7053], ["O", 0.9663, 0.8592, 0.0028], ["O", 0.0172, 0.1428, 0.9966], ["Si", 0.5083, 0.2179, 0.6349], ["O", 0.7947, 0.2575, 0.0734], ["Si", 0.3496, 0.3017, 0.0329], ["Si", 0.9262, 0.6355, 0.3719], ["O", 0.4034, 0.2101, 0.5384], ["Si", 0.6063, 0.6447, 0.409], ["N", 0.2807, 0.2154, 0.3204], ["Si", 0.1503, 0.3011, 0.6516], ["O", 0.3336, 0.0165, 0.4628], ["O", 0.3396, 0.7411, 0.8547], ["O", 0.351, 0.9808, 0.8588], ["O", 0.8705, 0.6838, 0.4965], ["Y", 0.8967, 0.1616, 0.4812], ["O", 0.2448, 0.204, 0.0761], ["O", 0.5041, 0.1376, 0.3369], ["Y", 0.8425, 0.4766, 0.1239], ["O", 0.1956, 0.1924, 0.7282], ["O", 0.7892, 0.1095, 0.8986], ["O", 0.7652, 0.3785, 0.2802], ["O", 0.7603, 0.5895, 0.9715], ["Y", 0.9442, 0.1458, 0.1771], ["O", 0.8009, 0.3354, 0.5102], ["O", 0.4631, 0.8623, 0.0085], ["Si", 0.3785, 0.1412, 0.4145], ["O", 0.5243, 0.949, 0.5894], ["O", 0.2603, 0.4, 0.9752], ["Si", 0.6206, 0.401, 0.7774], ["O", 0.6243, 0.778, 0.8566], ["O", 0.0018, 0.0173, 0.548], ["O", 0.7054, 0.9998, 0.7213], ["Y", 0.308, 0.0298, 0.6694], ["O", 0.1005, 0.3996, 0.7503], ["O", 0.2325, 0.3633, 0.5567], ["Y", 0.5068, 0.0799, 0.9236], ["O", 0.7994, 0.8654, 0.295]]}, "run_times": ["r²SCAN and HSE06 on the channel's crystal in our DFT code (8 atoms): 8 s on 16 vCPUs (Intel Xeon).", "melt, quench and vibrations of the glass with PET-MAD, 6 runs (109 atoms): 1,923 to 4,652 s each on 4 vCPUs (AMD EPYC).", "r²SCAN relaxation of the glass in our DFT code, 6 runs (109 atoms): 134 to 422 s each on 16 vCPUs (AMD EPYC, Intel Xeon).", "levels of the glass in our DFT code, once with HSE06 and twice with dielectric-dependent PBE0, 6 runs (109 atoms): 212 to 875 s each on 16 vCPUs (AMD EPYC, Intel Xeon).", "melt and quench of the insulator on the channel with PET-MAD, 10 runs (288 atoms): 916 to 1,949 s each on 16 vCPUs (AMD EPYC, Intel Xeon).", "r²SCAN relaxation of the stack in our DFT code, 10 runs (384 atoms): 210 to 417 s each on 16 vCPUs (AMD EPYC, Intel Xeon)."]}